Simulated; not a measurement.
{"formula": "C12H13BN8", "space_group": "P2_1", "property": "relaxed structure and formation energy", "method": {"name": "r²SCAN+rVV10", "program": "dft", "known_error": "On molecular and organic crystals with hydrogen in our tests, none with a Hubbard U, it put 14 formation energies 0.1 eV per atom below their measured enthalpies, and made volumes 5% too small, on average. Its competing phases and elements may have used any of our builds. Put on one zero, their energies agreed within 0.13 meV per atom in nine of ten, but about one magnetic run in fifty ended in another state."}, "notes": ["The hull is built from a list of measured and predicted phases of these elements, in the same method. Most of those were relaxed by a learned potential and then loosely by DFT, which in a few left the potential's cell as it was.", "The formation energy leaves out zero-point energy, which matters with so much hydrogen, and in our tests those of compounds rich in N–H bonds lay 0.06 to 0.19 eV per atom below their measured enthalpies.", "The cohesive energy is relative to free atoms, and not to free molecules.", "An organic compound can lie far above the hull and still keep, since its bonds change only over high barriers.", "The groups are judged by their atoms' distances, and leave out bonds to metals.", "A label such as C1 counts that element's sites, in the structure's order.", "The formation energy is relative to graphite, H₂ molecules, α-rhombohedral B and N₂ molecules.", "Our list of phases has no other structure of this formula, so none was compared.", "In a crystal of molecules, the gap in r²SCAN+rVV10 was typically 35 to 45% narrower than by G₀W₀ in our tests."], "values": {"formation_energy_eV_per_atom": -0.094, "energy_above_hull_meV_per_atom": 185, "cohesive_energy_eV_per_atom": 5.02, "band_gap_eV": 4.27, "gap_is_direct": false, "least_direct_gap_eV": 4.29, "density_g_per_cm3": 1.48, "volume_Å3_per_atom": 9.26, "magnetic_order": "none", "covalent_groups_of_non_metals_per_formula_unit": {"C12H13BN8": 1}, "dimensions_of_bonding": 0, "is_polar": true, "nearest_neighbours_Å": {"H–N": 1.07, "C–H": 1.08, "C–N": 1.32, "B–N": 1.53}, "neighbours": {"C1, C2, C5, C6, C9, C10, C11 and C12": "1 H at 1.08 Å, 1 C at 1.36 to 1.37 Å and 1 N at 1.37 to 1.38 Å (C–C–N 107 to 110°)", "C3, C4, C7 and C8": "1 H at 1.08 Å and 2 N at 1.32 to 1.36 Å (N–C–N 109 to 113°)", "H1, H2, H3, H4, H5, H6, H7, H8, H9, H10, H11 and H12": "1 C at 1.08 Å", "H13": "1 N at 1.07 Å, facing 1 N at 1.67 Å (N–H···N 175°)", "B": "4 N at 1.53 to 1.56 Å", "N1, N4 and N8": "2 C at 1.32 to 1.38 Å (105 to 106° apart)", "N2, N3, N5 and N6": "2 C at 1.34 to 1.38 Å (105 to 108° apart) and 1 B at 1.53 to 1.56 Å", "N7": "1 H at 1.07 Å and 2 C at 1.33 and 1.37 Å (C–N–C 109°)"}, "lowest_mixture_of_other_formulas": [{"formula": "NH3", "space_group": "P2_13", "share_of_atoms": 0.353, "formation_energy_eV_per_atom": -0.365, "structure_is_from": "the Materials Project"}, {"formula": "C3H6N6", "space_group": "P2_1/c", "share_of_atoms": 0.294, "formation_energy_eV_per_atom": -0.23}, {"formula": "C", "share_of_atoms": 0.294}, {"formula": "BN", "space_group": "P6_3/mmc", "share_of_atoms": 0.059, "formation_energy_eV_per_atom": -1.409, "structure_is_from": "the Materials Project"}], "energy_above_that_mixture_meV_per_atom": 185}, "structure": {"cell": {"a": 6.997, "b": 9.891, "c": 9.122, "beta": 93.89}, "sites": [["C", "2a", -0.001, 0, 0.2165], ["C", "2a", 0.0265, 0.0257, 0.6062], ["C", "2a", 0.0769, 0.2923, 0.8154], ["C", "2a", 0.0691, 0.4382, 0.191], ["C", "2a", 0.1251, 0.9092, 0.6402], ["C", "2a", 0.1579, 0.9256, 0.2604], ["C", "2a", 0.3445, 0.6857, 0.0028], ["C", "2a", 0.3688, 0.6279, 0.542], ["C", "2a", 0.387, 0.2606, 0.4475], ["C", "2a", 0.4111, 0.0459, 0.9837], ["C", "2a", 0.4697, 0.2681, 0.5874], ["C", "2a", 0.4883, 0.0471, 0.851], ["H", "2a", -0.0176, 0.1089, 0.2174], ["H", "2a", 0.0387, 0.0974, 0.5185], ["H", "2a", 0.1543, 0.2001, 0.8415], ["H", "2a", 0.1466, 0.4266, 0.0933], ["H", "2a", 0.2359, 0.8627, 0.5807], ["H", "2a", 0.2354, 0.7538, 0.9563], ["H", "2a", 0.2618, 0.5564, 0.5718], ["H", "2a", 0.2966, 0.957, 0.3067], ["H", "2a", 0.2599, 0.3106, 0.401], ["H", "2a", 0.2895, -0.0071, 0.0215], ["H", "2a", 0.4272, 0.3231, 0.6821], ["H", "2a", 0.4464, -0.0054, 0.7507], ["H", "2a", 0.5003, 0.6511, 0.8136], ["B", "2a", 0.2324, 0.6647, 0.2695], ["N", "2a", 0.0656, 0.8553, 0.7683], ["N", "2a", 0.1002, 0.5435, 0.2862], ["N", "2a", 0.1092, 0.7915, 0.2399], ["N", "2a", 0.1487, 0.4152, 0.8306], ["N", "2a", 0.3594, 0.6361, 0.1395], ["N", "2a", 0.373, 0.6834, 0.4064], ["N", "2a", 0.483, 0.6338, 0.9274], ["N", "2a", 0.4898, 0.1724, 0.367]], "relaxed_in": "r²SCAN+rVV10", "before_relaxation": {"source": "a measured one from the Crystallography Open Database", "space_group": "P2_1", "cell": {"a": 7.101, "b": 9.989, "c": 9.209, "beta": 93.93}, "sites": [["C", "2a", 0.0052, 0, 0.2209], ["C", "2a", 0.0241, 0.0239, 0.6114], ["C", "2a", 0.0718, 0.2959, 0.8105], ["C", "2a", 0.0762, 0.4416, 0.1878], ["C", "2a", 0.1178, 0.9099, 0.6486], ["C", "2a", 0.1593, 0.9267, 0.2629], ["C", "2a", 0.3397, 0.6885, 0.0047], ["C", "2a", 0.3642, 0.6292, 0.5416], ["C", "2a", 0.395, 0.2593, 0.4442], ["C", "2a", 0.4157, 0.0533, 0.9842], ["C", "2a", 0.4732, 0.2681, 0.5832], ["C", "2a", 0.4858, 0.0556, 0.8513], ["H", "2a", 0.001, 0.0833, 0.218], ["H", "2a", 0.028, 0.0783, 0.535], ["H", "2a", 0.137, 0.2083, 0.838], ["H", "2a", 0.148, 0.4343, 0.105], ["H", "2a", 0.215, 0.8633, 0.598], ["H", "2a", 0.243, 0.7483, 0.971], ["H", "2a", 0.275, 0.5633, 0.56], ["H", "2a", 0.288, 0.9473, 0.304], ["H", "2a", 0.289, 0.3133, 0.405], ["H", "2a", 0.31, 0.0143, 0.012], ["H", "2a", 0.436, 0.3093, 0.663], ["H", "2a", 0.443, 0.0133, 0.76], ["H", "2a", 0.491, 0.6483, 0.834], ["B", "2a", 0.2335, 0.6669, 0.2701], ["N", "2a", 0.055, 0.8565, 0.7763], ["N", "2a", 0.1043, 0.5454, 0.2836], ["N", "2a", 0.1121, 0.7926, 0.2426], ["N", "2a", 0.1416, 0.4172, 0.8262], ["N", "2a", 0.3603, 0.6414, 0.1411], ["N", "2a", 0.3713, 0.6841, 0.4071], ["N", "2a", 0.4752, 0.6373, 0.9283], ["N", "2a", 0.4995, 0.1717, 0.3662]]}}, "measured": ["Measured at 100 K: a = 7.101 Å, b = 9.989 Å, c = 9.209 Å and β = 93.93° (Inorganic Chemistry, 2003; COD 4313559). The relaxed volume is 3.4% smaller. In the measured cell, the relaxed fractional coordinates put every atom but H within 0.11 Å of its measured place, and every H within 0.31 Å. A measured place of H is often rough, above all where it was found with X-rays, which hardly see H and put it too near the atom that it is bonded to."], "notes_on_the_results": {"notes": ["DFT reaches this structure both by itself and after a learned potential has taken the relaxation's first steps. No distortion of lower symmetry was looked for, except any that an order of spins or orbitals brings, so the crystal may be unstable against one.", "The strongest bonds, judged by their lengths, form separate C₁₂H₁₃BN₈ groups, and the shortest contact between those is H–N at 1.67 Å. Between atoms other than H it is N–N at 2.73 Å.", "No moments survive from a start with parallel spins.", "The band gap is indirect, from a point near k = (0.17, 0, 0.44) to a point near k = (0.5, 0.17, 0). The least direct gap lies at the zone-boundary point k = (0.5, 0, −0.5). Here k is in the reciprocal axes of the conventional cell."]}, "run_times": {"relaxation_and_ground_state": ["The learned potential PET-MAD, first guess at the structure, which DFT may not use (68 atoms): 55 s on 4 vCPUs (AMD EPYC).", "r²SCAN+rVV10 single point, 2 runs (68 atoms, 16 k-points, spin-polarised): 19 to 20 s each on 16 vCPUs (AMD EPYC).", "r²SCAN+rVV10 relaxation, 4 runs (68 atoms): from 17 s (12 k-points, 5 steps) to 32 s (16 k-points, 11 steps) on 16 vCPUs, summing to 1.7 min.", "r²SCAN+rVV10 single point with band energies, 3 runs (68 atoms, 16 k-points): from 21 s (bands at 20 k-points) to 47 s (bands at 70 k-points) on 16 vCPUs (AMD EPYC), summing to 1.7 min.", "Together these used 68 vCPU-minutes."]}}